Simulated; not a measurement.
{"formula": "Na2PdS2", "space_group": "Cmc2_1", "property": "Pockels effect", "method": {"name": "r²SCAN perturbation theory for χ⁽²⁾, the Raman tensors, the Born charges and the vibrations at Γ, in a clamped cell at 0 K and at low optical frequency", "program": "The DFT code, with our own scripts for combining those by Veithen, Gonze and Ghosez's formula", "known_error": "In our tests on three crystals whose gaps in r²SCAN are under 1.5 eV, CdSe's r was 0.9 times the measured one, GaAs's 1.4 times, and CuCl's had the wrong sign."}, "notes": ["r is in Voigt's notation, with x, y and z along a, b and c. Symmetry gives the entries that aren't listed, and all change sign in the inverted crystal.", "Each largest value is over all polarisations of the light and directions of the field. The field's sense, which isn't given, is the one that makes r positive, and its parts' signs follow that.", "A field E changes the refractive index n by −n³rE/2.", "The remaining notes are on the crystal's structure and ground state.", "The gap in r²SCAN is typically 20 to 30% too narrow, by our tests."], "structure": {"cell": {"a": 3.552, "b": 10.323, "c": 10.87}, "sites": [["Na", "4a", 0, 0.068, 0], ["Na", "4a", 0, 0.3268, 0.2103], ["Pd", "4a", 0, 0.366, 0.8742], ["S", "4a", 0, 0.046, 0.2574], ["S", "4a", 0, 0.2202, 0.4932]], "relaxed_in": "r²SCAN", "starting_structure": "a calculated one from the Materials Project"}, "values": {"largest_r_pm_per_V": 3.44, "largest_n3r_pm_per_V": 62.4, "largest_n3r_over_the_permittivity_along_the_field_pm_per_V": 4.42, "of_the_largest_r": {"light_polarised": "at θ = 44° from z and φ = 0° from x", "field": "at θ = 87° from z and φ = 180° from x", "electrons_part_pm_per_V": 2.69, "ions_part_pm_per_V": 0.75, "clamped_permittivity_along_the_field": 14.7, "vibrations_that_give_most": [{"frequency_cm-1": 127, "part_pm_per_V": 0.61, "kinetic_energy": "84% on Na and 11% on Pd"}, {"frequency_cm-1": 280, "part_pm_per_V": 0.11, "kinetic_energy": "98% on S"}, {"frequency_cm-1": 111, "part_pm_per_V": -0.1, "kinetic_energy": "94% on Na"}]}, "of_the_largest_n3r": {"light_polarised": "at θ = 59° from z and φ = 0° from x", "field": "at θ = 78° from z and φ = 0° from x", "refractive_index": 2.72, "r_pm_per_V": 3.1, "electrons_part_pm_per_V": 2.66, "ions_part_pm_per_V": 0.44, "vibrations_that_give_most": [{"frequency_cm-1": 127, "part_pm_per_V": 0.53, "kinetic_energy": "84% on Na and 11% on Pd"}, {"frequency_cm-1": 92, "part_pm_per_V": -0.11, "kinetic_energy": "52% on S and 44% on Na"}]}, "of_the_largest_n3r_over_the_permittivity": {"light_polarised": "at θ = 65° from z and φ = 0° from x", "field": "at θ = 54° from z and φ = 0° from x", "refractive_index": 2.793, "r_pm_per_V": 2.68, "electrons_part_pm_per_V": 2.58, "ions_part_pm_per_V": 0.1, "clamped_permittivity_along_the_field": 13.2, "vibrations_that_give_most": [{"frequency_cm-1": 127, "part_pm_per_V": 0.39, "kinetic_energy": "84% on Na and 11% on Pd"}, {"frequency_cm-1": 92, "part_pm_per_V": -0.24, "kinetic_energy": "52% on S and 44% on Na"}]}, "r_pm_per_V": {"r51": -3.44, "r33": 1.72, "r13": -1.48, "r23": -0.9, "r42": 0.18}, "electrons_parts_pm_per_V": {"r51": -2.75, "r33": -0.94, "r13": -1.57, "r23": 0.33, "r42": 0.28}, "ions_parts_pm_per_V": {"r51": -0.69, "r33": 2.66, "r13": 0.09, "r23": -1.23, "r42": -0.09}, "refractive_indices_for_light_polarised": {"along a": 2.98, "along b": 2.07, "along c": 2.251}}, "ground_state": {"method": "r²SCAN", "program": "dft", "energy_above_hull_meV_per_atom": 0, "magnetic_order": "none"}, "notes_on_the_results": {"notes": ["The electrons' response keeps r²SCAN's own gap, which is about 1.3 eV on its k-mesh, though a mesh can miss the band edges. The cell is clamped, as above its acoustic resonances, so the part that a piezoelectric strain adds is left out.", "The remaining notes are on the crystal's structure and ground state.", "An estimate puts this formula's other structure higher. It rests on a stored DFT result in the DFT code's r²SCAN+rVV10, shifted by a fit to the scale of the DFT code's r²SCAN. Only the shift depends on a structure that a learned potential relaxed."]}, "run_times": {"this_property": ["r²SCAN DFPT Raman tensors and χ⁽²⁾ with their ground state (10 atoms, 147 k-points, 484-point k-mesh for the density and further k-points of its own for the field's response): 8.7 min on 16 vCPUs (Intel Xeon).", "r²SCAN DFPT Γ-point phonons, permittivity and Born charges with their ground state (10 atoms, 80 k-points, further k-points of its own for the field's response): 45 s on 16 vCPUs (AMD EPYC).", "Together these used 2.5 vCPU-hours."]}}